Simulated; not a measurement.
{"series": "Core levels after adsorption of compounds of Ga on bare monoclinic HfO₂(-111)", "what_changes": "the ligands", "about": "These values are gathered from the members' own records, and the series may have further members that aren't given here. A pair of members is compared in the methods that have both. The methods disagree on it if two put it in opposite orders, each by more than any stated margin, and it's otherwise too close to tell if one is within that margin. Signs are counted likewise. A percentage is null where the mean size is within the margin. Agreement between methods doesn't show that they're right.", "quantities": [{"quantity": "Ga 2p3/2 binding energy from the clean face's vacuum level, in eV", "methods_and_checks": ["Plane-wave PAW DFT in VASP 6.6.1, as the difference of total energies with and without a core hole, corrected on a surface for the hole's periodic images. Each functional takes the same structure, which r²SCAN+rVV10 in our DFT code relaxed, mostly from a learned potential's proposal. Each element's binding energies are tied to one measured line, so the functionals' agreement on their size shows little, and it's their changes between members that test them. The runs have a frozen core, and on our test molecules r²SCAN's 2p shifts of Al, Si, P and S were on average 6 to 7% larger than all-electron PySCF's, by up to 0.6 eV, and some metals' were off by as large a share or more. A small shift whose initial- and final-state parts nearly cancel can be off by a larger one. A member with unlike atoms of an element gives the sort that its note names. Unless the quantity names an element, that atom can be of another element from one member to the next, as the one that binds comes first. Outside metals each face has its own zero, its vacuum level, so a change of binding energy between faces includes that of their potentials, and spectra wouldn't show it as it stands. Members can differ in their site and coverage, and their own records have the known errors."], "members": [{"member": "GaMe3", "note": "2p3/2 of Ga in GaMe3, bonded to 3 C, and to O of the surface; its sort is unchecked against measurements", "r²SCAN": 1121.35, "HSE06": 1121.35, "PBEsol": 1121.25}, {"member": "GaEt3", "note": "2p3/2 of Ga in GaEt3, bonded to 3 C, and to O of the surface; its sort is unchecked against measurements", "r²SCAN": 1121.08, "HSE06": 1121.07, "PBEsol": 1120.99}], "agreement": {"margin": 0.1, "all methods": {"on_each_member's_sign": {"agree": 2, "disagree": 0}, "on_each_pair's_order": {"agree": 1, "disagree": 0}}, "HSE06 against r²SCAN": {"on_each_member's_sign": {"agree": 2, "disagree": 0}, "on_each_pair's_order": {"agree": 1, "disagree": 0}, "mean_difference": -0.005, "mean_absolute_difference_as_percent_of_the_mean_size": 0.0, "mean_absolute_difference_in_changes_between_members_as_percent_of_their_mean_size": 3.7}, "PBEsol against r²SCAN": {"on_each_member's_sign": {"agree": 2, "disagree": 0}, "on_each_pair's_order": {"agree": 1, "disagree": 0}, "mean_difference": -0.095, "mean_absolute_difference_as_percent_of_the_mean_size": 0.0, "mean_absolute_difference_in_changes_between_members_as_percent_of_their_mean_size": 3.7}}}, {"quantity": "shift of the named atom's line from the free molecule's, in eV", "methods_and_checks": ["Plane-wave PAW DFT in VASP 6.6.1, as the difference of total energies with and without a core hole, corrected on a surface for the hole's periodic images. Each functional takes the same structure, which r²SCAN+rVV10 in our DFT code relaxed, mostly from a learned potential's proposal. Each element's binding energies are tied to one measured line, so the functionals' agreement on their size shows little, and it's their changes between members that test them. The runs have a frozen core, and on our test molecules r²SCAN's 2p shifts of Al, Si, P and S were on average 6 to 7% larger than all-electron PySCF's, by up to 0.6 eV, and some metals' were off by as large a share or more. A small shift whose initial- and final-state parts nearly cancel can be off by a larger one. A member with unlike atoms of an element gives the sort that its note names. Unless the quantity names an element, that atom can be of another element from one member to the next, as the one that binds comes first. Outside metals each face has its own zero, its vacuum level, so a change of binding energy between faces includes that of their potentials, and spectra wouldn't show it as it stands. Members can differ in their site and coverage, and their own records have the known errors."], "members": [{"member": "GaMe3", "note": "2p3/2 of Ga in GaMe3, bonded to 3 C, and to O of the surface; counted from free GaMe3's Ga bonded to 3 C; its sort is unchecked against measurements", "r²SCAN": -1.81, "HSE06": -1.81, "PBEsol": -1.82}, {"member": "GaEt3", "note": "2p3/2 of Ga in GaEt3, bonded to 3 C, and to O of the surface; counted from free GaEt3's Ga bonded to 3 C; its sort is unchecked against measurements", "r²SCAN": -1.68, "HSE06": -1.69, "PBEsol": -1.68}], "agreement": {"margin": 0.1, "all methods": {"on_each_member's_sign": {"agree": 2, "disagree": 0}, "on_each_pair's_order": {"agree": 1, "disagree": 0}}, "HSE06 against r²SCAN": {"on_each_member's_sign": {"agree": 2, "disagree": 0}, "on_each_pair's_order": {"agree": 1, "disagree": 0}, "mean_difference": -0.005, "mean_absolute_difference_as_percent_of_the_mean_size": 0.3, "mean_absolute_difference_in_changes_between_members_as_percent_of_their_mean_size": 7.7}, "PBEsol against r²SCAN": {"on_each_member's_sign": {"agree": 2, "disagree": 0}, "on_each_pair's_order": {"agree": 1, "disagree": 0}, "mean_difference": -0.005, "mean_absolute_difference_as_percent_of_the_mean_size": 0.3, "mean_absolute_difference_in_changes_between_members_as_percent_of_their_mean_size": 7.7}}}, {"quantity": "C 1s binding energy from the clean face's vacuum level, in eV", "methods_and_checks": ["Plane-wave PAW DFT in VASP 6.6.1, as the difference of total energies with and without a core hole, corrected on a surface for the hole's periodic images. Each functional takes the same structure, which r²SCAN+rVV10 in our DFT code relaxed, mostly from a learned potential's proposal. Each element's binding energies are tied to one measured line, so the functionals' agreement on their size shows little, and it's their changes between members that test them. The runs have a frozen core, and on our test molecules r²SCAN's 2p shifts of Al, Si, P and S were on average 6 to 7% larger than all-electron PySCF's, by up to 0.6 eV, and some metals' were off by as large a share or more. A small shift whose initial- and final-state parts nearly cancel can be off by a larger one. A member with unlike atoms of an element gives the sort that its note names. Unless the quantity names an element, that atom can be of another element from one member to the next, as the one that binds comes first. Outside metals each face has its own zero, its vacuum level, so a change of binding energy between faces includes that of their potentials, and spectra wouldn't show it as it stands. Members can differ in their site and coverage, and their own records have the known errors."], "members": [{"member": "GaMe3", "note": "1s of C in GaMe3, bonded to 3 H and Ga, and to Hf of the surface; its sort is unchecked against measurements", "r²SCAN": 288.63, "HSE06": 288.67, "PBEsol": 288.72}, {"member": "GaEt3", "note": "1s of C in GaEt3, bonded to 2 H, C and Ga, and to Hf of the surface; its sort is unchecked against measurements", "r²SCAN": 288.74, "HSE06": 288.78, "PBEsol": 288.86}], "agreement": {"margin": 0.1, "all methods": {"on_each_member's_sign": {"agree": 2, "disagree": 0}, "on_each_pair's_order": {"agree": 1, "disagree": 0}}, "HSE06 against r²SCAN": {"on_each_member's_sign": {"agree": 2, "disagree": 0}, "on_each_pair's_order": {"agree": 1, "disagree": 0}, "mean_difference": 0.04, "mean_absolute_difference_as_percent_of_the_mean_size": 0.0, "mean_absolute_difference_in_changes_between_members_as_percent_of_their_mean_size": 0.0}, "PBEsol against r²SCAN": {"on_each_member's_sign": {"agree": 2, "disagree": 0}, "on_each_pair's_order": {"agree": 1, "disagree": 0}, "mean_difference": 0.105, "mean_absolute_difference_as_percent_of_the_mean_size": 0.0, "mean_absolute_difference_in_changes_between_members_as_percent_of_their_mean_size": 27.3}}}, {"quantity": "shift from the substrate's own line, of a surface atom that the species has changed, in eV", "methods_and_checks": ["Plane-wave PAW DFT in VASP 6.6.1, as the difference of total energies with and without a core hole, corrected on a surface for the hole's periodic images. Each functional takes the same structure, which r²SCAN+rVV10 in our DFT code relaxed, mostly from a learned potential's proposal. Each element's binding energies are tied to one measured line, so the functionals' agreement on their size shows little, and it's their changes between members that test them. The runs have a frozen core, and on our test molecules r²SCAN's 2p shifts of Al, Si, P and S were on average 6 to 7% larger than all-electron PySCF's, by up to 0.6 eV, and some metals' were off by as large a share or more. A small shift whose initial- and final-state parts nearly cancel can be off by a larger one. A member with unlike atoms of an element gives the sort that its note names. Unless the quantity names an element, that atom can be of another element from one member to the next, as the one that binds comes first. Outside metals each face has its own zero, its vacuum level, so a change of binding energy between faces includes that of their potentials, and spectra wouldn't show it as it stands. Members can differ in their site and coverage, and their own records have the known errors."], "members": [{"member": "GaMe3", "note": "4f7/2 of surface Hf bonded to 6 O, and to C of the species; its sort is unchecked against measurements", "r²SCAN": 0.07, "HSE06": 0.1, "PBEsol": 0.05}, {"member": "GaEt3", "note": "4f7/2 of surface Hf bonded to 6 O and H, and to C of the species; its sort is unchecked against measurements", "r²SCAN": 0.05, "HSE06": 0.09, "PBEsol": 0.02}], "agreement": {"margin": 0.1, "all methods": {"on_each_member's_sign": {"agree": 0, "disagree": 0, "too_close_to_tell": 2}, "on_each_pair's_order": {"agree": 0, "disagree": 0, "too_close_to_tell": 1}}, "HSE06 against r²SCAN": {"on_each_member's_sign": {"agree": 0, "disagree": 0, "too_close_to_tell": 2}, "on_each_pair's_order": {"agree": 0, "disagree": 0, "too_close_to_tell": 1}, "mean_difference": 0.035, "mean_absolute_difference_as_percent_of_the_mean_size": null, "mean_absolute_difference_in_changes_between_members_as_percent_of_their_mean_size": null}, "PBEsol against r²SCAN": {"on_each_member's_sign": {"agree": 0, "disagree": 0, "too_close_to_tell": 2}, "on_each_pair's_order": {"agree": 0, "disagree": 0, "too_close_to_tell": 1}, "mean_difference": -0.025, "mean_absolute_difference_as_percent_of_the_mean_size": null, "mean_absolute_difference_in_changes_between_members_as_percent_of_their_mean_size": null}}}]}